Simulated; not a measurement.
{"material": "amorphous Nb₀.₈Mg₀.₂O₁.₈₉N₀.₂₁ on 4H-SiC", "family": "amorphous insulators on GaN and silicon carbide", "design": {"channel": "4H-SiC", "host": "Nb", "guest": "Mg", "share": 0.2, "nitrogen": 0.1}, "what": "one periodic stack of amorphous Nb₀.₈Mg₀.₂O₁.₈₉N₀.₂₁ and 4H-SiC(0001), with two interfaces", "formula": "Mg6Nb24C120H24N8O66Si120", "method": "Quenched from the melt with the learned potential PET-MAD, and partly relaxed in r²SCAN with the channel's inner planes held. The barriers use this stack's line-up, HSE06 edges for the channel, and dielectric-dependent PBE0 edges for the vibrating glass. The channel is two mirrored halves, whose backs are capped with hydrogen and face each other across a gap.", "check_against_measurements": {"summary": "Barriers for holes were compared with 18 photoemission values from three groups, mostly of simple oxides on GaN. A change of insulator within one group's values was 0.63 eV off, against 1.03 eV for predicting no change, but among the metal oxides alone it was hardly better than predicting no change. Barriers for electrons failed the same check (1.6 eV off, no better than no change), and oxynitrides, the interface's own dipole and the other properties are unchecked.", "properties": {"barrier for holes": {"bar": "missed, with an error in a change of 0.63 eV, where 0.5 was allowed and predicting no change gives 1.03", "least_change_taken_as_resolved": "0.65 eV"}}, "failed": {"barrier for electrons": "an error in a change of 1.63 eV, against a bar of 0.50 and 1.60 for predicting no change"}}, "known_limit": "Against 12 measured cases on GaN and SiC, ten of this method's conduction edges were within about 0.8 eV, as often high as low. MgO's was about 3 eV too low, and that of an oxide of Al and Ti 1.5 eV too high. So a change in the barrier for electrons between insulators was no better than predicting none.", "caveats": ["By our own rule, a cell is partly crystallised if its cations' strongest Bragg peak is over half a perfect crystal's. Glassy ones have 0.15 to 0.4 of it, and some lie between.", "The hybrid's gaps of these glasses can miss those of real films by about 2 eV either way. Silica's is 9.9 eV against a measured 8.9 (Afanas'ev and Stesmans, 2000), and MgO's barriers on GaN are 2.3 eV for holes and 0.1 for electrons, against a measured 1.2 and 2.8 (Supardan and colleagues, 2019)."], "quench_ps": 14.4, "partly_crystallised": false, "strongest_bragg_peak_of_the_cations": 0.292, "barriers_ev": {"electrons": -0.302, "holes": 1.919}, "r2scan_gap_at_one_k_point_ev": 1.224, "largest_force_left_ev_angstrom": 0.072, "structure_from_learned_potential": {"lattice_angstrom": [[9.228, 5.328, 0.0], [-9.228, 5.328, 0.0], [0.0, 0.0, 45.444]], "sites_fractional": [["Si", 0.9984, 0.5028, 0.6033], ["Si", 0.166, 0.8344, 0.603], ["Si", 0.999, 0.0049, 0.603], ["Si", 0.1631, 0.3346, 0.602], ["Si", 0.3283, 0.6704, 0.604], ["Si", 0.3323, 0.1717, 0.603], ["Si", 0.4969, 0.5041, 0.6026], ["Si", 0.6624, 0.8354, 0.6016], ["Si", 0.4987, 0.0053, 0.6037], ["Si", 0.6627, 0.3349, 0.6041], ["Si", 0.832, 0.6679, 0.6004], ["Si", 0.8292, 0.1685, 0.6028], ["C", 0.1639, 0.6681, 0.5887], ["C", 0.3318, 0.0037, 0.5897], ["C", 0.1654, 0.1688, 0.5887], ["C", 0.3309, 0.5035, 0.5895], ["C", 0.4965, 0.8366, 0.5898], ["C", 0.4986, 0.3376, 0.5894], ["C", 0.6646, 0.6688, 0.5884], ["C", 0.831, 0.0015, 0.5893], ["C", 0.6637, 0.1701, 0.5888], ["C", 0.8303, 0.5002, 0.5891], ["C", 0.999, 0.8366, 0.5896], ["C", 0.9971, 0.335, 0.5892], ["Si", 0.1662, 0.6666, 0.5477], ["Si", 0.3334, 0.0008, 0.548], ["Si", 0.1666, 0.1669, 0.5475], ["Si", 0.3328, 0.5007, 0.5478], ["Si", 0.4991, 0.8341, 0.5479], ["Si", 0.4999, 0.3339, 0.5478], ["Si", 0.666, 0.6666, 0.5471], ["Si", 0.8329, 0.0004, 0.5476], ["Si", 0.666, 0.1675, 0.5477], ["Si", 0.8326, 0.4994, 0.5476], ["Si", 0.0001, 0.8341, 0.5477], ["Si", 0.9993, 0.3338, 0.5477], ["C", 0.1667, 0.5, 0.5339], ["C", 0.3333, 0.8333, 0.5339], ["C", 0.1667, 1.0, 0.5339], ["C", 0.3333, 0.3333, 0.5339], ["C", 0.5, 0.6667, 0.5339], ["C", 0.5, 0.1667, 0.5339], ["C", 0.6667, 0.5, 0.5339], ["C", 0.8333, 0.8333, 0.5339], ["C", 0.6667, 1.0, 0.5339], ["C", 0.8333, 0.3333, 0.5339], ["C", 0.0, 0.6667, 0.5339], ["C", 0.0, 0.1667, 0.5339], ["Si", 0.1667, 0.5, 0.4922], ["Si", 0.3333, 0.8333, 0.4922], ["Si", 0.1667, 1.0, 0.4922], ["Si", 0.3333, 0.3333, 0.4922], ["Si", 0.5, 0.6667, 0.4922], ["Si", 0.5, 0.1667, 0.4922], ["Si", 0.6667, 0.5, 0.4922], ["Si", 0.8333, 0.8333, 0.4922], ["Si", 0.6667, 1.0, 0.4922], ["Si", 0.8333, 0.3333, 0.4922], ["Si", 0.0, 0.6667, 0.4922], ["Si", 0.0, 0.1667, 0.4922], ["C", 0.1667, 0.6667, 0.4783], ["C", 0.3333, 0.0, 0.4783], ["C", 0.1667, 0.1667, 0.4783], ["C", 0.3333, 0.5, 0.4783], ["C", 0.5, 0.8333, 0.4783], ["C", 0.5, 0.3333, 0.4783], ["C", 0.6667, 0.6667, 0.4783], ["C", 0.8333, 0.0, 0.4783], ["C", 0.6667, 0.1667, 0.4783], ["C", 0.8333, 0.5, 0.4783], ["C", 0.0, 0.8333, 0.4783], ["C", 0.0, 0.3333, 0.4783], ["Si", 0.1667, 0.6667, 0.4368], ["Si", 0.3333, 0.0, 0.4368], ["Si", 0.1667, 0.1667, 0.4368], ["Si", 0.3333, 0.5, 0.4368], ["Si", 0.5, 0.8333, 0.4368], ["Si", 0.5, 0.3333, 0.4368], ["Si", 0.6667, 0.6667, 0.4368], ["Si", 0.8333, 0.0, 0.4368], ["Si", 0.6667, 0.1667, 0.4368], ["Si", 0.8333, 0.5, 0.4368], ["Si", 0.0, 0.8333, 0.4368], ["Si", 0.0, 0.3333, 0.4368], ["C", 1.0, 0.5, 0.4231], ["C", 0.1667, 0.8333, 0.4231], ["C", 0.0, 0.0, 0.4231], ["C", 0.1667, 0.3333, 0.4231], ["C", 0.3333, 0.6667, 0.4231], ["C", 0.3333, 0.1667, 0.4231], ["C", 0.5, 0.5, 0.4231], ["C", 0.6667, 0.8333, 0.4231], ["C", 0.5, 1.0, 0.4231], ["C", 0.6667, 0.3333, 0.4231], ["C", 0.8333, 0.6667, 0.4231], ["C", 0.8333, 0.1667, 0.4231], ["Si", 1.0, 0.5, 0.3814], ["Si", 0.1667, 0.8333, 0.3814], ["Si", 0.0, 0.0, 0.3814], ["Si", 0.1667, 0.3333, 0.3814], ["Si", 0.3333, 0.6667, 0.3814], ["Si", 0.3333, 0.1667, 0.3814], ["Si", 0.5, 0.5, 0.3814], ["Si", 0.6667, 0.8333, 0.3814], ["Si", 0.5, 1.0, 0.3814], ["Si", 0.6667, 0.3333, 0.3814], ["Si", 0.8333, 0.6667, 0.3814], ["Si", 0.8333, 0.1667, 0.3814], ["C", 0.1667, 0.6667, 0.3675], ["C", 0.3333, 0.0, 0.3675], ["C", 0.1667, 0.1667, 0.3675], ["C", 0.3333, 0.5, 0.3675], ["C", 0.5, 0.8333, 0.3675], ["C", 0.5, 0.3333, 0.3675], ["C", 0.6667, 0.6667, 0.3675], ["C", 0.8333, 0.0, 0.3675], ["C", 0.6667, 0.1667, 0.3675], ["C", 0.8333, 0.5, 0.3675], ["C", 0.0, 0.8333, 0.3675], ["C", 0.0, 0.3333, 0.3675], ["H", 0.1667, 0.6667, 0.344], ["H", 0.3333, 0.0, 0.344], ["H", 0.1667, 0.1667, 0.344], ["H", 0.3333, 0.5, 0.344], ["H", 0.5, 0.8333, 0.344], ["H", 0.5, 0.3333, 0.344], ["H", 0.6667, 0.6667, 0.344], ["H", 0.8333, 0.0, 0.344], ["H", 0.6667, 0.1667, 0.344], ["H", 0.8333, 0.5, 0.344], ["H", 0.0, 0.8333, 0.344], ["H", 0.0, 0.3333, 0.344], ["Si", 0.0002, 0.5014, 0.0009], ["Si", 0.1671, 0.8349, 0.0014], ["Si", 0.0008, 0.001, 0.9991], ["Si", 0.1706, 0.3364, 0.9995], ["Si", 0.3342, 0.6688, 0.9988], ["Si", 0.3333, 0.1678, 0.0001], ["Si", 0.4983, 0.5024, 0.0005], ["Si", 0.6667, 0.8365, 0.9983], ["Si", 0.5015, 0.0019, 0.9987], ["Si", 0.6674, 0.3356, 1.0], ["Si", 0.8353, 0.6688, 0.0005], ["Si", 0.8338, 0.1715, 1.0], ["C", 0.166, 0.6675, 0.0139], ["C", 0.3339, 0.0013, 0.0137], ["C", 0.1658, 0.1673, 0.0137], ["C", 0.3337, 0.502, 0.0142], ["C", 0.5015, 0.8352, 0.0138], ["C", 0.5009, 0.3354, 0.0134], ["C", 0.6677, 0.669, 0.0131], ["C", 0.8348, 0.0034, 0.0125], ["C", 0.6676, 0.1702, 0.0138], ["C", 0.8335, 0.5013, 0.0142], ["C", 0.0002, 0.8355, 0.0143], ["C", 0.0024, 0.3358, 0.0134], ["Si", 0.1669, 0.6669, 0.0554], ["Si", 0.3336, 0.0, 0.0552], ["Si", 0.1662, 0.1666, 0.0551], ["Si", 0.3336, 0.5006, 0.0553], ["Si", 0.5004, 0.8336, 0.0548], ["Si", 0.5001, 0.3335, 0.0552], ["Si", 0.6665, 0.6672, 0.055], ["Si", 0.8334, 0.0006, 0.0547], ["Si", 0.6666, 0.167, 0.0552], ["Si", 0.8332, 0.5001, 0.0556], ["Si", 0.0, 0.834, 0.0556], ["Si", 0.0006, 0.3337, 0.0552], ["C", 0.1667, 0.5, 0.0691], ["C", 0.3333, 0.8333, 0.0691], ["C", 0.1667, 1.0, 0.0691], ["C", 0.3333, 0.3333, 0.0691], ["C", 0.5, 0.6667, 0.0691], ["C", 0.5, 0.1667, 0.0691], ["C", 0.6667, 0.5, 0.0691], ["C", 0.8333, 0.8333, 0.0691], ["C", 0.6667, 1.0, 0.0691], ["C", 0.8333, 0.3333, 0.0691], ["C", 0.0, 0.6667, 0.0691], ["C", 0.0, 0.1667, 0.0691], ["Si", 0.1667, 0.5, 0.1108], ["Si", 0.3333, 0.8333, 0.1108], ["Si", 0.1667, 1.0, 0.1108], ["Si", 0.3333, 0.3333, 0.1108], ["Si", 0.5, 0.6667, 0.1108], ["Si", 0.5, 0.1667, 0.1108], ["Si", 0.6667, 0.5, 0.1108], ["Si", 0.8333, 0.8333, 0.1108], ["Si", 0.6667, 1.0, 0.1108], ["Si", 0.8333, 0.3333, 0.1108], ["Si", 0.0, 0.6667, 0.1108], ["Si", 0.0, 0.1667, 0.1108], ["C", 0.1667, 0.6667, 0.1247], ["C", 0.3333, 0.0, 0.1247], ["C", 0.1667, 0.1667, 0.1247], ["C", 0.3333, 0.5, 0.1247], ["C", 0.5, 0.8333, 0.1247], ["C", 0.5, 0.3333, 0.1247], ["C", 0.6667, 0.6667, 0.1247], ["C", 0.8333, 0.0, 0.1247], ["C", 0.6667, 0.1667, 0.1247], ["C", 0.8333, 0.5, 0.1247], ["C", 0.0, 0.8333, 0.1247], ["C", 0.0, 0.3333, 0.1247], ["Si", 0.1667, 0.6667, 0.1662], ["Si", 0.3333, 0.0, 0.1662], ["Si", 0.1667, 0.1667, 0.1662], ["Si", 0.3333, 0.5, 0.1662], ["Si", 0.5, 0.8333, 0.1662], ["Si", 0.5, 0.3333, 0.1662], ["Si", 0.6667, 0.6667, 0.1662], ["Si", 0.8333, 0.0, 0.1662], ["Si", 0.6667, 0.1667, 0.1662], ["Si", 0.8333, 0.5, 0.1662], ["Si", 0.0, 0.8333, 0.1662], ["Si", 0.0, 0.3333, 0.1662], ["C", 1.0, 0.5, 0.1799], ["C", 0.1667, 0.8333, 0.1799], ["C", 0.0, 0.0, 0.1799], ["C", 0.1667, 0.3333, 0.1799], ["C", 0.3333, 0.6667, 0.1799], ["C", 0.3333, 0.1667, 0.1799], ["C", 0.5, 0.5, 0.1799], ["C", 0.6667, 0.8333, 0.1799], ["C", 0.5, 1.0, 0.1799], ["C", 0.6667, 0.3333, 0.1799], ["C", 0.8333, 0.6667, 0.1799], ["C", 0.8333, 0.1667, 0.1799], ["Si", 1.0, 0.5, 0.2216], ["Si", 0.1667, 0.8333, 0.2216], ["Si", 0.0, 0.0, 0.2216], ["Si", 0.1667, 0.3333, 0.2216], ["Si", 0.3333, 0.6667, 0.2216], ["Si", 0.3333, 0.1667, 0.2216], ["Si", 0.5, 0.5, 0.2216], ["Si", 0.6667, 0.8333, 0.2216], ["Si", 0.5, 1.0, 0.2216], ["Si", 0.6667, 0.3333, 0.2216], ["Si", 0.8333, 0.6667, 0.2216], ["Si", 0.8333, 0.1667, 0.2216], ["C", 0.1667, 0.6667, 0.2355], ["C", 0.3333, 0.0, 0.2355], ["C", 0.1667, 0.1667, 0.2355], ["C", 0.3333, 0.5, 0.2355], ["C", 0.5, 0.8333, 0.2355], ["C", 0.5, 0.3333, 0.2355], ["C", 0.6667, 0.6667, 0.2355], ["C", 0.8333, 0.0, 0.2355], ["C", 0.6667, 0.1667, 0.2355], ["C", 0.8333, 0.5, 0.2355], ["C", 0.0, 0.8333, 0.2355], ["C", 0.0, 0.3333, 0.2355], ["H", 0.1667, 0.6667, 0.259], ["H", 0.3333, 0.0, 0.259], ["H", 0.1667, 0.1667, 0.259], ["H", 0.3333, 0.5, 0.259], ["H", 0.5, 0.8333, 0.259], ["H", 0.5, 0.3333, 0.259], ["H", 0.6667, 0.6667, 0.259], ["H", 0.8333, 0.0, 0.259], ["H", 0.6667, 0.1667, 0.259], ["H", 0.8333, 0.5, 0.259], ["H", 0.0, 0.8333, 0.259], ["H", 0.0, 0.3333, 0.259], ["O", 0.985, 0.6772, 0.6887], ["O", 0.215, 0.6023, 0.6919], ["N", 0.8796, 0.9754, 0.7442], ["Nb", 0.3115, 0.3601, 0.9304], ["Nb", 0.1813, 0.7363, 0.6749], ["Nb", 0.107, 0.1702, 0.6692], ["O", 0.8038, 0.8264, 0.6892], ["O", 0.1671, 0.9968, 0.8582], ["O", 0.6883, 0.1674, 0.9091], ["O", 0.6404, 0.5155, 0.6846], ["O", 0.5024, 0.4494, 0.7511], ["O", 0.1113, 0.8951, 0.744], ["O", 0.9658, 0.2286, 0.8505], ["O", 0.2839, 0.4722, 0.9054], ["O", 0.4275, 0.0352, 0.7465], ["O", 0.7061, 0.671, 0.9133], ["Nb", 0.6883, 0.4968, 0.7568], ["Nb", 0.1915, 0.0184, 0.8176], ["O", 0.9891, 0.5045, 0.9639], ["O", 0.3328, 0.6714, 0.9639], ["O", 0.0238, 0.0362, 0.7993], ["Nb", 0.8538, 0.0116, 0.7847], ["O", 0.8432, 0.668, 0.9642], ["Nb", 0.6948, 0.6929, 0.6617], ["O", 0.8294, 0.503, 0.9181], ["Mg", 0.425, 0.9232, 0.7833], ["Nb", 0.4734, 0.3285, 0.6694], ["O", 0.7967, 0.3347, 0.6903], ["Nb", 0.8515, 0.4965, 0.6676], ["O", 0.1362, 0.6614, 0.9095], ["Nb", 0.6729, 0.1575, 0.6636], ["O", 0.3397, 0.1936, 0.6391], ["O", 0.9822, 0.5013, 0.801], ["O", 0.1843, 0.3423, 0.9639], ["Nb", 0.3188, 0.3499, 0.7805], ["O", 0.078, 0.8149, 0.8078], ["Nb", 0.0189, 0.6679, 0.9387], ["O", 0.2824, 0.9, 0.697], ["O", 0.2853, 0.9718, 0.9118], ["Nb", 0.0287, 0.3586, 0.8133], ["O", 0.1129, 0.0287, 0.6977], ["O", 0.0118, 0.6886, 0.8607], ["Mg", 0.8236, 0.8608, 0.9346], ["O", 0.8128, 0.6691, 0.7366], ["O", 0.5029, 0.5168, 0.6394], ["Nb", 0.1764, 0.8443, 0.8802], ["Mg", 0.2694, 0.5003, 0.6645], ["O", 0.0063, 0.0231, 0.6389], ["O", 0.6358, 0.0064, 0.7671], ["Nb", 0.6407, 0.5021, 0.9351], ["O", 0.2782, 0.1942, 0.7488], ["O", 0.6784, 0.3491, 0.9629], ["O", 0.5069, 0.021, 0.6396], ["O", 0.3593, 0.0293, 0.8065], ["Nb", 0.1822, 0.0322, 0.9377], ["O", 0.4956, 0.8231, 0.9036], ["O", 0.5186, 0.7199, 0.8453], ["O", 0.7012, 0.3223, 0.75], ["O", 0.2903, 0.2312, 0.8118], ["O", 0.8351, 0.1956, 0.9638], ["O", 0.1591, 0.3304, 0.6379], ["O", 0.8646, 0.1884, 0.7955], ["N", 0.9851, 0.5071, 0.641], ["Nb", 0.6266, 0.1238, 0.7387], ["Nb", 0.8361, 0.1438, 0.882], ["O", 0.308, 0.3423, 0.6825], ["O", 0.1498, 0.827, 0.9644], ["O", 0.6643, 0.0379, 0.8569], ["O", 0.9979, 0.8093, 0.9141], ["Mg", 0.1337, 0.4941, 0.8873], ["O", 0.7263, 0.8354, 0.8031], ["O", 0.657, 0.8157, 0.638], ["O", 0.4509, 0.5168, 0.8033], ["Mg", 0.4922, 0.8362, 0.9457], ["Nb", 0.6237, 0.648, 0.822], ["O", 0.1751, 0.1731, 0.9139], ["O", 0.9547, 0.3328, 0.9062], ["O", 0.3167, 0.6686, 0.6396], ["O", 0.2821, 0.7322, 0.7956], ["O", 0.4942, 0.4966, 0.9638], ["Nb", 0.4968, 0.8567, 0.8657], ["O", 0.6707, 0.8402, 0.9625], ["O", 0.1389, 0.5122, 0.8436], ["O", 0.6993, 0.6007, 0.8517], ["Nb", 0.8051, 0.3045, 0.9347], ["O", 0.9899, 0.2021, 0.6887], ["N", 0.6537, 0.3341, 0.6429], ["Nb", 0.132, 0.6766, 0.8207], ["O", 0.1697, 0.8302, 0.6383], ["O", 0.0006, 0.9866, 0.9625], ["Mg", 0.8355, 0.652, 0.8833], ["O", 0.7163, 0.561, 0.794], ["O", 0.4593, 0.1983, 0.6972], ["Nb", 0.9344, 0.8666, 0.7238], ["O", 0.5072, 0.005, 0.9639], ["N", 0.4901, 0.3758, 0.913], ["O", 0.8529, 0.0065, 0.9006], ["N", 0.3032, 0.8206, 0.8548], ["O", 0.6464, 0.0567, 0.7026], ["N", 0.1597, 0.3749, 0.7838], ["Nb", 0.2693, 0.047, 0.7253], ["N", 0.8085, 0.1606, 0.6401], ["O", 0.823, 0.6623, 0.6379], ["N", 0.3184, 0.1618, 0.9626]]}, "structure_after_r2scan": {"lattice_angstrom": [[9.228, 5.328, 0.0], [-9.228, 5.328, 0.0], [0.0, 0.0, 45.444]], "sites_fractional": [["Si", 0.0003, 0.5014, 0.6031], ["Si", 0.1675, 0.8331, 0.6031], ["Si", 0.0004, 0.0026, 0.6031], ["Si", 0.1635, 0.3311, 0.6027], ["Si", 0.3287, 0.6688, 0.6035], ["Si", 0.3333, 0.1691, 0.6028], ["Si", 0.4969, 0.5022, 0.6028], ["Si", 0.6642, 0.8333, 0.6022], ["Si", 0.5005, 0.0037, 0.6038], ["Si", 0.664, 0.3333, 0.6038], ["Si", 0.8333, 0.6664, 0.6004], ["Si", 0.8308, 0.1671, 0.6032], ["C", 0.1648, 0.667, 0.5885], ["C", 0.3333, 0.002, 0.5898], ["C", 0.1663, 0.1669, 0.5888], ["C", 0.3307, 0.5014, 0.5898], ["C", 0.4982, 0.8348, 0.59], ["C", 0.4993, 0.3364, 0.5895], ["C", 0.6654, 0.6668, 0.5888], ["C", 0.8321, 1.0, 0.5896], ["C", 0.6654, 0.1686, 0.5889], ["C", 0.8317, 0.4991, 0.5891], ["C", 0.0, 0.8349, 0.5897], ["C", 0.9987, 0.3335, 0.5895], ["Si", 0.1663, 0.6664, 0.5475], ["Si", 0.3336, 0.0004, 0.548], ["Si", 0.1666, 0.1666, 0.5475], ["Si", 0.3326, 0.5001, 0.5479], ["Si", 0.4995, 0.8338, 0.548], ["Si", 0.5, 0.3338, 0.5478], ["Si", 0.6661, 0.6663, 0.5472], ["Si", 0.833, 0.0001, 0.5478], ["Si", 0.6663, 0.1671, 0.5477], ["Si", 0.8329, 0.4991, 0.5475], ["Si", 0.0004, 0.8338, 0.5477], ["Si", 0.9997, 0.3334, 0.5478], ["C", 0.1667, 0.5, 0.5339], ["C", 0.3333, 0.8333, 0.5339], ["C", 0.1667, 1.0, 0.5339], ["C", 0.3333, 0.3333, 0.5339], ["C", 0.5, 0.6667, 0.5339], ["C", 0.5, 0.1667, 0.5339], ["C", 0.6667, 0.5, 0.5339], ["C", 0.8333, 0.8333, 0.5339], ["C", 0.6667, 1.0, 0.5339], ["C", 0.8333, 0.3333, 0.5339], ["C", 0.0, 0.6667, 0.5339], ["C", 0.0, 0.1667, 0.5339], ["Si", 0.1667, 0.5, 0.4922], ["Si", 0.3333, 0.8333, 0.4922], ["Si", 0.1667, 1.0, 0.4922], ["Si", 0.3333, 0.3333, 0.4922], ["Si", 0.5, 0.6667, 0.4922], ["Si", 0.5, 0.1667, 0.4922], ["Si", 0.6667, 0.5, 0.4922], ["Si", 0.8333, 0.8333, 0.4922], ["Si", 0.6667, 1.0, 0.4922], ["Si", 0.8333, 0.3333, 0.4922], ["Si", 0.0, 0.6667, 0.4922], ["Si", 0.0, 0.1667, 0.4922], ["C", 0.1667, 0.6667, 0.4783], ["C", 0.3333, 0.0, 0.4783], ["C", 0.1667, 0.1667, 0.4783], ["C", 0.3333, 0.5, 0.4783], ["C", 0.5, 0.8333, 0.4783], ["C", 0.5, 0.3333, 0.4783], ["C", 0.6667, 0.6667, 0.4783], ["C", 0.8333, 0.0, 0.4783], ["C", 0.6667, 0.1667, 0.4783], ["C", 0.8333, 0.5, 0.4783], ["C", 0.0, 0.8333, 0.4783], ["C", 0.0, 0.3333, 0.4783], ["Si", 0.1667, 0.6667, 0.4368], ["Si", 0.3333, 0.0, 0.4368], ["Si", 0.1667, 0.1667, 0.4368], ["Si", 0.3333, 0.5, 0.4368], ["Si", 0.5, 0.8333, 0.4368], ["Si", 0.5, 0.3333, 0.4368], ["Si", 0.6667, 0.6667, 0.4368], ["Si", 0.8333, 0.0, 0.4368], ["Si", 0.6667, 0.1667, 0.4368], ["Si", 0.8333, 0.5, 0.4368], ["Si", 0.0, 0.8333, 0.4368], ["Si", 0.0, 0.3333, 0.4368], ["C", 1.0, 0.5, 0.4231], ["C", 0.1667, 0.8333, 0.4231], ["C", 0.0, 0.0, 0.4231], ["C", 0.1667, 0.3333, 0.4231], ["C", 0.3333, 0.6667, 0.4231], ["C", 0.3333, 0.1667, 0.4231], ["C", 0.5, 0.5, 0.4231], ["C", 0.6667, 0.8333, 0.4231], ["C", 0.5, 1.0, 0.4231], ["C", 0.6667, 0.3333, 0.4231], ["C", 0.8333, 0.6667, 0.4231], ["C", 0.8333, 0.1667, 0.4231], ["Si", 1.0, 0.5, 0.3814], ["Si", 0.1667, 0.8333, 0.3814], ["Si", 0.0, 0.0, 0.3814], ["Si", 0.1667, 0.3333, 0.3814], ["Si", 0.3333, 0.6667, 0.3814], ["Si", 0.3333, 0.1667, 0.3814], ["Si", 0.5, 0.5, 0.3814], ["Si", 0.6667, 0.8333, 0.3814], ["Si", 0.5, 1.0, 0.3814], ["Si", 0.6667, 0.3333, 0.3814], ["Si", 0.8333, 0.6667, 0.3814], ["Si", 0.8333, 0.1667, 0.3814], ["C", 0.1667, 0.6667, 0.3675], ["C", 0.3333, 0.0, 0.3675], ["C", 0.1667, 0.1667, 0.3675], ["C", 0.3333, 0.5, 0.3675], ["C", 0.5, 0.8333, 0.3675], ["C", 0.5, 0.3333, 0.3675], ["C", 0.6667, 0.6667, 0.3675], ["C", 0.8333, 0.0, 0.3675], ["C", 0.6667, 0.1667, 0.3675], ["C", 0.8333, 0.5, 0.3675], ["C", 0.0, 0.8333, 0.3675], ["C", 0.0, 0.3333, 0.3675], ["H", 0.1667, 0.6667, 0.344], ["H", 0.3333, 0.0, 0.344], ["H", 0.1667, 0.1667, 0.344], ["H", 0.3333, 0.5, 0.344], ["H", 0.5, 0.8333, 0.344], ["H", 0.5, 0.3333, 0.344], ["H", 0.6667, 0.6667, 0.344], ["H", 0.8333, 0.0, 0.344], ["H", 0.6667, 0.1667, 0.344], ["H", 0.8333, 0.5, 0.344], ["H", 0.0, 0.8333, 0.344], ["H", 0.0, 0.3333, 0.344], ["Si", 0.0002, 0.4973, 0.0015], ["Si", 0.1669, 0.8308, 0.002], ["Si", 0.0016, 0.9973, 0.9991], ["Si", 0.1713, 0.3331, 0.9996], ["Si", 0.3344, 0.666, 0.9991], ["Si", 0.3327, 0.1632, 0.0003], ["Si", 0.4989, 0.499, 0.0006], ["Si", 0.6672, 0.8327, 0.9988], ["Si", 0.502, 0.9986, 0.9989], ["Si", 0.668, 0.3318, 0.0002], ["Si", 0.8356, 0.6652, 0.0007], ["Si", 0.8342, 0.1677, 0.0005], ["C", 0.1663, 0.6642, 0.0141], ["C", 0.3343, 0.9979, 0.0138], ["C", 0.1661, 0.1643, 0.0136], ["C", 0.3344, 0.4994, 0.014], ["C", 0.5019, 0.8324, 0.0139], ["C", 0.5008, 0.3319, 0.0132], ["C", 0.668, 0.6655, 0.0131], ["C", 0.8355, 0.0002, 0.0125], ["C", 0.6678, 0.1669, 0.0139], ["C", 0.8335, 0.4981, 0.0143], ["C", 0.0003, 0.8324, 0.0144], ["C", 0.0031, 0.3323, 0.0135], ["Si", 0.1668, 0.6662, 0.0555], ["Si", 0.3335, 0.9994, 0.0553], ["Si", 0.1661, 0.1659, 0.0551], ["Si", 0.3337, 0.5001, 0.0552], ["Si", 0.5004, 0.8331, 0.0549], ["Si", 0.5, 0.3328, 0.0552], ["Si", 0.6664, 0.6665, 0.0551], ["Si", 0.8336, 0.0001, 0.0548], ["Si", 0.6666, 0.1665, 0.0553], ["Si", 0.8331, 0.4996, 0.0556], ["Si", 0.9999, 0.8334, 0.0556], ["Si", 0.0008, 0.3331, 0.0553], ["C", 0.1667, 0.5, 0.0691], ["C", 0.3333, 0.8333, 0.0691], ["C", 0.1667, 1.0, 0.0691], ["C", 0.3333, 0.3333, 0.0691], ["C", 0.5, 0.6667, 0.0691], ["C", 0.5, 0.1667, 0.0691], ["C", 0.6667, 0.5, 0.0691], ["C", 0.8333, 0.8333, 0.0691], ["C", 0.6667, 1.0, 0.0691], ["C", 0.8333, 0.3333, 0.0691], ["C", 0.0, 0.6667, 0.0691], ["C", 0.0, 0.1667, 0.0691], ["Si", 0.1667, 0.5, 0.1108], ["Si", 0.3333, 0.8333, 0.1108], ["Si", 0.1667, 1.0, 0.1108], ["Si", 0.3333, 0.3333, 0.1108], ["Si", 0.5, 0.6667, 0.1108], ["Si", 0.5, 0.1667, 0.1108], ["Si", 0.6667, 0.5, 0.1108], ["Si", 0.8333, 0.8333, 0.1108], ["Si", 0.6667, 1.0, 0.1108], ["Si", 0.8333, 0.3333, 0.1108], ["Si", 0.0, 0.6667, 0.1108], ["Si", 0.0, 0.1667, 0.1108], ["C", 0.1667, 0.6667, 0.1247], ["C", 0.3333, 0.0, 0.1247], ["C", 0.1667, 0.1667, 0.1247], ["C", 0.3333, 0.5, 0.1247], ["C", 0.5, 0.8333, 0.1247], ["C", 0.5, 0.3333, 0.1247], ["C", 0.6667, 0.6667, 0.1247], ["C", 0.8333, 0.0, 0.1247], ["C", 0.6667, 0.1667, 0.1247], ["C", 0.8333, 0.5, 0.1247], ["C", 0.0, 0.8333, 0.1247], ["C", 0.0, 0.3333, 0.1247], ["Si", 0.1667, 0.6667, 0.1662], ["Si", 0.3333, 0.0, 0.1662], ["Si", 0.1667, 0.1667, 0.1662], ["Si", 0.3333, 0.5, 0.1662], ["Si", 0.5, 0.8333, 0.1662], ["Si", 0.5, 0.3333, 0.1662], ["Si", 0.6667, 0.6667, 0.1662], ["Si", 0.8333, 0.0, 0.1662], ["Si", 0.6667, 0.1667, 0.1662], ["Si", 0.8333, 0.5, 0.1662], ["Si", 0.0, 0.8333, 0.1662], ["Si", 0.0, 0.3333, 0.1662], ["C", 1.0, 0.5, 0.1799], ["C", 0.1667, 0.8333, 0.1799], ["C", 0.0, 0.0, 0.1799], ["C", 0.1667, 0.3333, 0.1799], ["C", 0.3333, 0.6667, 0.1799], ["C", 0.3333, 0.1667, 0.1799], ["C", 0.5, 0.5, 0.1799], ["C", 0.6667, 0.8333, 0.1799], ["C", 0.5, 1.0, 0.1799], ["C", 0.6667, 0.3333, 0.1799], ["C", 0.8333, 0.6667, 0.1799], ["C", 0.8333, 0.1667, 0.1799], ["Si", 1.0, 0.5, 0.2216], ["Si", 0.1667, 0.8333, 0.2216], ["Si", 0.0, 0.0, 0.2216], ["Si", 0.1667, 0.3333, 0.2216], ["Si", 0.3333, 0.6667, 0.2216], ["Si", 0.3333, 0.1667, 0.2216], ["Si", 0.5, 0.5, 0.2216], ["Si", 0.6667, 0.8333, 0.2216], ["Si", 0.5, 1.0, 0.2216], ["Si", 0.6667, 0.3333, 0.2216], ["Si", 0.8333, 0.6667, 0.2216], ["Si", 0.8333, 0.1667, 0.2216], ["C", 0.1667, 0.6667, 0.2355], ["C", 0.3333, 0.0, 0.2355], ["C", 0.1667, 0.1667, 0.2355], ["C", 0.3333, 0.5, 0.2355], ["C", 0.5, 0.8333, 0.2355], ["C", 0.5, 0.3333, 0.2355], ["C", 0.6667, 0.6667, 0.2355], ["C", 0.8333, 0.0, 0.2355], ["C", 0.6667, 0.1667, 0.2355], ["C", 0.8333, 0.5, 0.2355], ["C", 0.0, 0.8333, 0.2355], ["C", 0.0, 0.3333, 0.2355], ["H", 0.1667, 0.6667, 0.259], ["H", 0.3333, 0.0, 0.259], ["H", 0.1667, 0.1667, 0.259], ["H", 0.3333, 0.5, 0.259], ["H", 0.5, 0.8333, 0.259], ["H", 0.5, 0.3333, 0.259], ["H", 0.6667, 0.6667, 0.259], ["H", 0.8333, 0.0, 0.259], ["H", 0.6667, 0.1667, 0.259], ["H", 0.8333, 0.5, 0.259], ["H", 0.0, 0.8333, 0.259], ["H", 0.0, 0.3333, 0.259], ["O", 1.0, 0.6713, 0.6883], ["O", 0.2247, 0.5852, 0.6904], ["N", 0.9018, 0.9349, 0.7455], ["Nb", 0.3158, 0.3481, 0.9313], ["Nb", 0.1943, 0.7193, 0.6722], ["Nb", 0.1169, 0.158, 0.6695], ["O", 0.8185, 0.8104, 0.6894], ["O", 0.196, 0.9776, 0.8569], ["O", 0.6881, 0.1532, 0.9093], ["O", 0.6441, 0.51, 0.6841], ["O", 0.5302, 0.4202, 0.7513], ["O", 0.1367, 0.8709, 0.7418], ["O", 0.9637, 0.1978, 0.8511], ["O", 0.2916, 0.4638, 0.9067], ["O", 0.4454, 0.0104, 0.7455], ["O", 0.7134, 0.6626, 0.9124], ["Nb", 0.7149, 0.4663, 0.7575], ["Nb", 0.2178, 0.9886, 0.8165], ["O", 0.9886, 0.4957, 0.9645], ["O", 0.3329, 0.6691, 0.9643], ["O", 0.0501, 0.0121, 0.8002], ["Nb", 0.8777, 0.9786, 0.7855], ["O", 0.8439, 0.6627, 0.9642], ["Nb", 0.6978, 0.6887, 0.6621], ["O", 0.8323, 0.4922, 0.9184], ["Mg", 0.4361, 0.8806, 0.7816], ["Nb", 0.482, 0.3194, 0.6688], ["O", 0.8012, 0.334, 0.6902], ["Nb", 0.8577, 0.4962, 0.6673], ["O", 0.14, 0.6452, 0.9114], ["Nb", 0.6779, 0.1527, 0.6643], ["O", 0.3423, 0.1869, 0.6391], ["O", 0.9976, 0.4709, 0.8014], ["O", 0.1859, 0.3349, 0.9639], ["Nb", 0.341, 0.3223, 0.7798], ["O", 0.0971, 0.7859, 0.8077], ["Nb", 0.0213, 0.6592, 0.9395], ["O", 0.3029, 0.8826, 0.6947], ["O", 0.2867, 0.9519, 0.9126], ["Nb", 0.038, 0.3256, 0.8142], ["O", 0.1313, 0.0136, 0.6968], ["O", 0.0243, 0.6703, 0.8613], ["Mg", 0.8228, 0.8477, 0.9358], ["O", 0.8356, 0.6358, 0.7359], ["O", 0.4992, 0.5129, 0.64], ["Nb", 0.1912, 0.8223, 0.881], ["Mg", 0.2928, 0.4939, 0.6627], ["O", 0.0085, 0.0164, 0.6391], ["O", 0.6448, 0.9615, 0.7666], ["Nb", 0.6438, 0.4956, 0.9351], ["O", 0.2963, 0.171, 0.7471], ["O", 0.6796, 0.3415, 0.9631], ["O", 0.5129, 0.0193, 0.6399], ["O", 0.3824, 0.9895, 0.8069], ["Nb", 0.183, 0.0211, 0.9373], ["O", 0.5106, 0.8021, 0.9049], ["O", 0.5422, 0.6899, 0.8469], ["O", 0.7217, 0.2865, 0.753], ["O", 0.3273, 0.2018, 0.809], ["O", 0.8346, 0.1876, 0.9641], ["O", 0.1626, 0.3232, 0.6387], ["O", 0.8809, 0.1529, 0.7947], ["N", 0.9907, 0.5063, 0.6409], ["Nb", 0.6447, 0.0917, 0.7403], ["Nb", 0.8363, 0.1259, 0.8831], ["O", 0.317, 0.3315, 0.6829], ["O", 0.1495, 0.8193, 0.965], ["O", 0.6641, 0.0106, 0.8584], ["O", 0.0032, 0.7966, 0.9136], ["Mg", 0.1367, 0.4783, 0.8893], ["O", 0.7531, 0.8057, 0.8053], ["O", 0.6628, 0.814, 0.6386], ["O", 0.4725, 0.4899, 0.8025], ["Mg", 0.4943, 0.8315, 0.9462], ["Nb", 0.6413, 0.6159, 0.8228], ["O", 0.1795, 0.1615, 0.9133], ["O", 0.9538, 0.3169, 0.9064], ["O", 0.3166, 0.6652, 0.6394], ["O", 0.2963, 0.6952, 0.7977], ["O", 0.4964, 0.4896, 0.9637], ["Nb", 0.5088, 0.823, 0.8666], ["O", 0.6706, 0.8327, 0.963], ["O", 0.1409, 0.4775, 0.8454], ["O", 0.71, 0.5592, 0.8523], ["Nb", 0.8035, 0.2928, 0.9349], ["O", 0.9994, 0.1818, 0.6906], ["N", 0.6564, 0.3323, 0.6426], ["Nb", 0.1452, 0.6448, 0.822], ["O", 0.1733, 0.8259, 0.6383], ["O", 0.0031, 0.9795, 0.9624], ["Mg", 0.8472, 0.637, 0.8839], ["O", 0.7397, 0.5326, 0.7943], ["O", 0.471, 0.1843, 0.6952], ["Nb", 0.9565, 0.8325, 0.7226], ["O", 0.5086, 0.0006, 0.9641], ["N", 0.4939, 0.3633, 0.914], ["O", 0.8563, 0.9938, 0.9027], ["N", 0.3112, 0.7793, 0.8572], ["O", 0.664, 0.0468, 0.7019], ["N", 0.1794, 0.342, 0.7873], ["Nb", 0.2897, 0.028, 0.7223], ["N", 0.815, 0.1625, 0.6407], ["O", 0.8239, 0.6572, 0.6381], ["N", 0.3149, 0.1504, 0.9626]]}, "definitions": "The barrier for holes is the channel's valence edge less the insulator's, and that for electrons is the insulator's conduction edge less the channel's. By our own rule, the glass's valence edge passes over one filled level for every 20 anions, which in oxides usually puts it 0.2 to 0.7 eV under the highest, and with nitrogen can put it further. Its conduction edge passes over up to as many empty levels that are spread over fewer than ten atoms.", "run_times": ["r²SCAN and HSE06 on the channel's crystal (8 atoms): 8 s on 16 vCPUs (Intel Xeon).", "melt, quench and vibrations of the glass with PET-MAD, 6 runs (105 atoms): 1,628 to 2,137 s each on 4 vCPUs (AMD EPYC).", "r²SCAN relaxation of the glass in the DFT code, 6 runs (105 atoms): 255 to 582 s each on 16 vCPUs (AMD EPYC, Intel Xeon).", "levels of the glass in the DFT code, once with HSE06 and twice with dielectric-dependent PBE0, 6 runs (105 atoms): 247 to 848 s each on 16 vCPUs (AMD EPYC, Intel Xeon).", "melt and quench of the insulator on the channel with PET-MAD, 10 runs (272 atoms): 800 to 2,025 s each on 16 vCPUs (AMD EPYC, Intel Xeon).", "r²SCAN relaxation of the stack in the DFT code, 10 runs (368 atoms): 185 to 612 s each on 16 vCPUs (AMD EPYC, Intel Xeon)."]}